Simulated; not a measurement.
{"formula": "Co5Ga3", "space_group": "Cmmm", "property": "optical response and colour of a metal", "method": {"name": "r²SCAN", "program": "dft", "known_error": "In our tests on 21 metals, its reflectance near 633 nm missed the measured one by 4 percentage points in the median, but by 19 to 28 in copper, TiN and AuAl₂, and in an earlier test by 38 in VN."}, "notes": ["The spectrum is that of independent particles, without local fields or spin–orbit coupling. The free electrons' damping isn't calculated, but taken as 0.1 eV. The transitions between bands are smeared by 0.1 eV, and their lifetimes, which would smooth peaks and dips, are left out.", "A reflectance is a flat surface's at normal incidence, and the colour is that of its mirror reflection in daylight. They and ε are means over polarisations. The film is free-standing and has that mean ε, and the sunlight is AM1.5G. The sphere is far smaller than the wavelength, and a value for a range is a mean over photon energy.", "These are the figures of the magnetic order that is given, and can change much with that order. The plasma energy and colour can be far off if the moments are false.", "The lowest plasmon is taken as the first energy at which ε₁ rises through zero with an ε₂ under 2, or under 5 if that zero is sharp. The strongest peak of energy loss can lie far higher. Over 8 eV ε₁ often grazes zero, so the plasmon can be many eV wide, and another zero could have counted. Its energy hasn't been tested against measurement.", "The remaining notes are on the crystal's structure and ground state.", "r²SCAN puts the magnetic metals Cr, Fe and Co too low in energy beside many of their compounds, so one that has been made can seem unstable, most of all where that element is among its competing phases.", "r²SCAN can give a metal moments that are too large, or that the real one lacks, and can choose the wrong order."], "values": {"unscreened_plasma_energy_of_free_electrons_eV": 4.84, "least_unscreened_plasma_energy_over_polarisations_eV": 4.54, "polarisation_of_plasmon_and_onset": "along c", "lowest_plasmon_eV": 18.26, "interband_onset_eV": null, "reflectance_percent": {"450 nm": 45, "550 nm": 49, "633 nm": 56, "650 nm": 58}, "permittivity_at_633_nm": {"ε1": -4.9, "ε2": 14}, "interband_ε2": {"0.5 eV": 42, "0.75 eV": 28, "1 eV": 37, "1.25 eV": 33, "1.5 eV": 22, "2 eV": 13, "3 eV": 9.5, "5 eV": 7.2}, "plasmonic_quality_−ε1/ε2_at_633_nm": 0.35, "colour_CIELAB": {"L*": 76, "a*": 2, "b*": 5, "C*": 6}, "sunlight_absorbed_by_an_opaque_piece_percent": 40, "daylight_through_a_10_nm_film_percent": 32, "width_of_hyperbolic_range_eV": 0.0, "absorption_of_a_small_sphere_in_water_um2_per_um3": {"400 to 700 nm": 21, "700 to 1350 nm": 5.2}, "mean_interband_ε2_from_800_to_2500_nm": 31}, "structure": {"cell": {"a": 5.695, "b": 8.074, "c": 4.028}, "sites": [["Co", "2a", 0, 0, 0], ["Co", "4e", 0.25, 0.25, 0], ["Co", "4h", 0.2449, 0, 0.5], ["Ga", "2b", 0.5, 0, 0], ["Ga", "4j", 0, 0.2472, 0.5]], "relaxed_in": "r²SCAN", "starting_structure": "a calculated one from the Alexandria database"}, "ground_state": {"method": "r²SCAN", "program": "dft", "energy_above_hull_meV_per_atom": 4, "magnetic_order": "ferromagnetic"}, "notes_on_the_results": {"notes": ["The free electrons' plasma energy is 4.84 eV (4.9 along a, 4.5 along b and 5.1 along c). The plasmon is given for light polarised along c, where the crystal conducts best. That polarisation's ε₁ first rises through zero at 2.79 eV, but with an ε₂ of 9.9 that is too damped to count as a plasmon. The lowest zero that is sharp, or has little loss, is the plasmon at 18.26 eV.", "Up to 8 eV, the mean ε₂ of the transitions between bands has local peaks of 39 at 1.1 eV and 11 at 6.6 eV. For light polarised along c, the ε₂ of the transitions between bands is already over 1 at 0.3 eV, the lowest energy that is looked at, so no onset is given. A clear window, in which it stays under 1 just above the plasmon, is looked for only where the plasmon lies under 5 eV.", "At 633 nm, depending on the polarisation, it reflects 58% along a, 57% along b and 53% along c, a contrast of 5 points.", "The absorption of a small sphere of it in water has no strong, clear peak between 0.5 and 5 eV, but rises to 45 μm² per μm³ by 5 eV. The sphere's plasmon needs ε₁ near −3.5 and a small ε₂.", "From 2.80 eV to 3.12 eV, ε₁ is negative for one polarisation and positive for another, and that is the widest of several such stretches. But to count as hyperbolic it has to be larger in size than ε₂ in both, and no such range is 0.05 eV wide. Within that stretch it comes nearest at 2.97 eV, where ε is −0.54 + 9.5i along a, 0.16 + 10i along b and 0.53 + 9.7i along c."]}, "run_times": {"this_property": ["r²SCAN single point with independent-particle optics (8 atoms, 864 k-points, 56 empty bands, spin-polarised): 26 min on 16 vCPUs (AMD EPYC)."]}}